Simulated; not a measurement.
{"formula": "(NH4)2VOF4·H2O", "space_group": "P2_1/c", "property": "Bader charges", "method": {"name": "r²SCAN+U+rVV10 (U = 1 eV on V), with Bader's analysis of the density", "program": "our DFT code", "known_error": "In our tests on over 100 crystals, our DFT code's and VASP's mean charges of an element differed by 0.01 e in the median, and by about 0.3 e at most, in perchlorates, where our DFT code's match a calculation with all the electrons."}, "notes": ["Sites are numbered by element in the order of the structure's list, and are given only where an element's atoms differ by 0.05 e or more.", "A Bader charge is not an oxidation state: in a salt it's usually smaller, and in an alloy it also counts how the atoms share the space.", "Our own script averages the atoms' charges, and gives any maximum of the density on a bond between two like atoms of a non-metal or metalloid to those atoms.", "The remaining notes are on the crystal's structure and ground state.", "r²SCAN+U+rVV10 can choose the wrong magnetic order, or give one to a crystal that really has none.", "A U can give moments to a compound with one d electron that really has none, as it does the metal SrVO₃, and VO₂, whose ions really pair."], "caution": "The crystal's structure or ground state is in some doubt; see the notes after the results.", "structure": {"cell": {"a": 7.068, "b": 9.676, "c": 9.449, "beta": 98.57}, "sites": [["N", "4e", 0.1339, 0.1781, 0.0479], ["N", "4e", 0.2777, 0.6113, 0.8613], ["H", "4e", -0.0032, 0.6577, 0.4223], ["H", "4e", 0.1288, 0.148, 0.9425], ["H", "4e", 0.1394, 0.6006, 0.8083], ["H", "4e", 0.166, 0.2181, 0.5567], ["H", "4e", 0.2428, 0.1279, 0.1118], ["H", "4e", 0.3071, 0.5362, 0.9389], ["H", "4e", 0.289, 0.7073, 0.9073], ["H", "4e", 0.3738, 0.6038, 0.7907], ["H", "4e", 0.4546, 0.2307, 0.8272], ["H", "4e", 0.4394, 0.6233, 0.5602], ["V", "4e", 0.2772, 0.5393, 0.2373], ["O", "4e", 0.158, 0.6601, 0.1488], ["O", "4e", 0.4562, 0.1343, 0.8597], ["F", "4e", 0.0837, 0.0924, 0.7666], ["F", "4e", 0.2588, 0.6035, 0.4309], ["F", "4e", 0.3282, 0.0749, 0.5803], ["F", "4e", 0.4668, 0.1169, 0.2437]], "relaxed_in": "r²SCAN+U+rVV10 (U = 1 eV on V)", "starting_structure": "a calculated one from the Materials Project"}, "values": {"mean_charges_e": {"N": -1.18, "H": 0.54, "V": 2.22, "O": -1.08, "F": -0.77}, "charges_of_unlike_sites_e": {"H1": 0.49, "H2": 0.53, "H3": 0.53, "H4": 0.52, "H5": 0.5, "H6": 0.53, "H7": 0.49, "H8": 0.49, "H9": 0.65, "H10": 0.65, "O1": -0.88, "O2": -1.29}, "mean_basin_volumes_Å3": {"N": 15.5, "H": 2.3, "V": 7.2, "O": 17.6, "F": 15.2}}, "ground_state": {"method": "r²SCAN+U+rVV10", "program": "our DFT code", "energy_above_hull_meV_per_atom": 8, "magnetic_order": "ferromagnetic", "kind_of_order_is_decided_in_this_method": false}, "notes_on_the_results": {"notes": ["The remaining notes are on the crystal's structure and ground state.", "The magnetic order is undecided, since the lowest states are too close to rank with confidence."]}, "run_times": {"this_property": ["Our DFT code, r²SCAN+U+rVV10 single point with Bader charges (76 atoms, 60 k-points, spin-polarised): 75 s on 16 vCPUs (AMD EPYC)."]}}